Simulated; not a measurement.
{"formula": "Sr6SnO8", "space_group": "Fm-3m", "property": "point defect", "of": {"defect": "Sn vacancy"}, "method": {"name": "HSE06 supercell at one k-point, with the atoms held where r²SCAN left them after a search in PBEsol, and corrected for its size", "program": "VASP 6.6.1, with our DFT code for the band gap and the permittivities, and pydefect 0.10.1 for the correction", "known_error": "This sort of defect wasn't checked systematically, but donors' levels deeper than 0.1 eV were 0.3 eV from measured ones on average, and anion vacancies' 0.5 eV; it binds localised holes less deeply than our study in r²SCAN, by up to 2 eV in the widest gaps."}, "notes": ["The remaining notes are on the crystal's structure and ground state.", "The gap in r²SCAN is typically 20 to 30% too narrow, by our tests."], "caution": "Some of these results are doubtful; see the notes after them.", "values": {"stable_charges": null, "transition_levels": null}, "structure": {"cell": {"a": 10.135}, "sites": [["Sr", "24d", 0, 0.25, 0.25], ["Sn", "4a", 0, 0, 0], ["O", "8c", 0.25, 0.25, 0.25], ["O", "24e", 0.2105, 0, 0]], "relaxed_in": "r²SCAN", "starting_structure": "a calculated one, made by putting other elements into a structure from the Materials Project or the Crystallography Open Database and relaxing it with the learned potential PET-OMat"}, "ground_state": {"method": "r²SCAN", "program": "our DFT code", "energy_above_hull_meV_per_atom": 31, "magnetic_order": "none"}, "notes_on_the_results": {"notes": ["Charges from +4 to −4 were calculated, in a supercell of 60 atoms whose images lie 10.1 Å apart. There, at one mean-value k-point, away from Γ, VASP relaxed 55 defect structures with PBEsol, and then, with r²SCAN, the best at each charge that the defect held. A relaxation stops, often at its first step in the second functional, once it is predicted to gain under 4 meV more in the first or 8 meV in the second, and that gain is counted. One that runs out of steps may have up to 50 meV left. The size correction (after Kumagai and Oba) uses a static permittivity of 12.1.", "VASP then ran HSE06 on ten of the defect's structures and on the perfect cell, with the atoms held. Those are the states that were stable in r²SCAN or might become so, and the hybrid hasn't tested any other charge. The valence-band top is the perfect cell's highest level, moved by r²SCAN's step from its k-point to the true top, and the gap of 4.0 eV is HSE06's by our DFT code. These values leave out spin–orbit coupling, which hardly changes the ground state's gap.", "Its levels in HSE06 aren't settled, since not every run finished soundly.", "Counting from the valence-band top, the study from r²SCAN's energies, in the same gap, has (+3/+1) at 0.92 eV; (+1/−1) at 1.35 eV; (−1/−2) at 1.55 eV; (−2/−3) unsettled at 1.93 eV; (−3/−4) at 2.75 eV. That study's energy at a charge of −3 isn't plain r²SCAN's, whose self-interaction tends to spread a carrier. The trapped hole's energy is taken from its orbital, as calculated in the same structure without that carrier. Not all of that study's levels are settled.", "These further numbers aren't settled. By HSE06's own states, at +4, +3, +2, 0, −3 and −4, (+3/+2) lies 0.76 eV above the valence-band top, (+2/0) lies 1.22 eV above the valence-band top, (0/−3) lies 1.79 eV above the valence-band top and (−3/−4) lies 1.52 eV below the conduction-band bottom."]}, "run_times": {"this_property": ["Our DFT code, r²SCAN single point (15 atoms, 4×4×4 k-mesh): 11 s on 4 vCPUs (Intel Xeon 6975P-C).", "Our DFT code, HSE06 single point (15 atoms, 4×4×4 k-mesh): 19 s on 16 vCPUs (Intel Xeon 6975P-C).", "Our DFT code, r²SCAN single point with band energies (15 atoms, 4×4×4 k-mesh, bands at 4 k-points): 7 s on 4 vCPUs (Intel Xeon Platinum 8488C).", "Our DFT code, r²SCAN DFPT Γ-point phonons, permittivity and Born charges with their ground state (15 atoms, 4×4×4 k-mesh, further k-points of its own for the field's response): 35 s on 16 vCPUs (AMD EPYC).", "pydefect, finite-size charge corrections, 72 runs: 1 to 9 s each on 4 vCPUs, summing to 3.2 min.", "Its runs, timed or not, include those on the perfect crystal, and the semilocal search for the defect's structures."]}}